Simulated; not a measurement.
{"formula": "Sn4(PO4)3", "space_group": "P6_3", "property": "electric field gradients and quadrupole couplings", "method": {"name": "r²SCAN", "program": "dft", "known_error": "In our tests on 74 crystals, none a known magnet or with a U, 83 quadrupole couplings lay typically 10% from the measured ones, but small ones can be far off, and in four salts with nearly degenerate d orbitals Fe's Mössbauer splittings were mostly 1.6 to 3 times too large."}, "notes": ["The gradients are for atoms at rest. Vzz is the tensor's principal value of largest size. A coupling is the size of eQVzz/h, for the isotope's tabulated quadrupole moment Q (Stone, IAEA, INDC(NDS)-0833, 2021). A site's number counts its element's sites in the structure's order.", "Spin–orbit coupling is left out, which can move the gradients at and beside Sn. In our tests it moved some heavy elements' by next to nothing, and Bi's in Bi₂Se₃ by over half.", "The gradients are those of the magnetic state, whose order, uneven filling of the orbitals or slight distortion can give a site a gradient or an asymmetry that the structure's symmetry forbids. Where it makes a site's atoms differ, the largest is given. An NQR line leaves out the hyperfine field of that order, which would split it.", "The remaining notes are on the crystal's structure and ground state.", "r²SCAN can choose the wrong magnetic order, or give one to a crystal that really has none."], "caution": "Some of these results are doubtful; see the notes after them.", "values": {"sites": {"Sn1": {"Vzz_1e21_V_per_m2": -8.0, "asymmetry": 0.0}, "Sn2": {"Vzz_1e21_V_per_m2": -25.8, "asymmetry": 0.05}, "P": {"Vzz_1e21_V_per_m2": 1.62, "asymmetry": 0.91}, "O1": {"Vzz_1e21_V_per_m2": 9.65, "asymmetry": 0.3, "Vzz_axis": "towards a neighbouring P", "isotope": "17O", "quadrupole_coupling_size_MHz": 5.97, "highest_NQR_line_MHz": 1.76}, "O2": {"Vzz_1e21_V_per_m2": 8.02, "asymmetry": 0.44, "Vzz_axis": "at 12° to its shortest bond (to P)", "isotope": "17O", "quadrupole_coupling_size_MHz": 4.96, "highest_NQR_line_MHz": 1.44}, "O3": {"Vzz_1e21_V_per_m2": 10.2, "asymmetry": 0.23, "Vzz_axis": "at right angles to c", "isotope": "17O", "quadrupole_coupling_size_MHz": 6.33, "highest_NQR_line_MHz": 1.88}, "O4": {"Vzz_1e21_V_per_m2": 10.7, "asymmetry": 0.62, "Vzz_axis": "at 24° to its shortest bond (to P)", "isotope": "17O", "quadrupole_coupling_size_MHz": 6.63, "highest_NQR_line_MHz": 1.87}}}, "structure": {"cell": {"a": 9.679, "c": 6.963}, "sites": [["Sn", "2b", "1/3", "2/3", 0], ["Sn", "6c", 0.0287, 0.2604, 0.3027], ["P", "6c", 0.0248, 0.6067, 0.3522], ["O", "6c", 0.0654, 0.713, 0.5306], ["O", "6c", 0.0978, 0.723, 0.1793], ["O", "6c", 0.098, 0.4989, 0.3565], ["O", "6c", 0.1595, 0.4945, 0.8312]], "relaxed_in": "r²SCAN", "starting_structure": "a calculated one from the Materials Project"}, "ground_state": {"method": "r²SCAN", "program": "dft", "energy_above_hull_meV_per_atom": 95, "magnetic_order": "ferromagnetic", "kind_of_order_is_decided_in_this_method": false}, "notes_on_the_results": {"notes": ["By Löwdin's projections, O1's p orbital along the axis of Vzz holds 1.53 electrons, and the two across it 1.78 each on average; O3's p orbital along the axis of Vzz holds 1.52 electrons, and the two across it 1.79 each on average; O4's p orbital along the axis of Vzz holds 1.50 electrons, and the two across it 1.78 each on average. These counts move charge from anions to cations, so they compare only between sites with like neighbours, and to about 0.03 electron. In our tests such counts followed large changes of a gradient, but not always those of about 10%.", "Where the asymmetry is near 1, Vzz's sign and axis say little.", "The remaining notes are on the crystal's structure and ground state.", "Started from a learned potential's guess instead, DFT relaxes the crystal into another form, with space group P6_3 and 15.18 Å³ per atom, which is 8 meV per atom lower.", "Another structure of this formula, one from the Materials Project in space group P6_3 too but with its atoms arranged differently, lies 8 meV per atom below the crystal.", "The magnetic order is undecided, since a rougher run with opposed spins, which are slight within the atomic spheres, ended near or below parallel spins and wasn't followed up.", "Where a spin is spread over several atoms, as here, the gap in r²SCAN was typically about half of HSE06's in our tests."]}, "run_times": {"this_property": ["r²SCAN single point with electric field gradients (38 atoms, 96 k-points, spin-polarised): 45 s on 16 vCPUs (Intel Xeon).", "r²SCAN single point (38 atoms, 96 k-points, spin-polarised): 1.7 min on 16 vCPUs (Intel Xeon).", "Together these used 39 vCPU-minutes."]}}